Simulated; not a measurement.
{"formula": "GaAlSb2", "space_group": "P-4m2", "property": "point defect", "of": {"defect": "interstitial Sb"}, "method": {"name": "HSE06 supercell at one k-point, with the atoms relaxed from where r²SCAN+rVV10 left them after a search in PBEsol, and corrected for its size, with r²SCAN+rVV10's changes of energy in a larger supercell of 96 atoms", "program": "VASP 6.6.1, with our DFT code for the band gap and the permittivities, and pydefect 0.10.1 for the correction", "known_error": "This sort of defect wasn't checked systematically, but donors' levels deeper than 0.1 eV were 0.3 eV from measured ones on average, and anion vacancies' 0.5 eV; those tests had no larger supercell and no relaxation in the hybrid."}, "notes": ["Charges from +1 to −3 were calculated, in a supercell of 48 atoms whose images lie 11.5 Å apart. There, at one mean-value k-point, away from Γ, VASP relaxed 30 defect structures with PBEsol, and then, with r²SCAN+rVV10, the best at each charge that the defect held. A relaxation stops, often at its first step in the second functional, once it is predicted to gain under 4 meV more in the first or 8 meV in the second, and that gain is counted. One that runs out of steps may have up to 50 meV left. The size correction (after Kumagai and Oba) uses a static permittivity of 13.6.", "Each charge's spin was chosen in PBEsol, at a k-point that splits degenerate levels, so a higher one may be the true one. Only its likeliest places were calculated, so a lower one may have been missed. Only the nearest neighbours are listed, so longer bonds may be left out.", "The remaining notes are on the crystal's structure and ground state.", "Without spin–orbit coupling, a narrow gap in r²SCAN+rVV10 of a compound of Sb, Te, Hg or Tl can be too wide as well as too narrow.", "With spin–orbit coupling a gap in r²SCAN+rVV10 is usually too narrow, so it needn't be nearer the real one than the gap without."], "caution": "Some of these results are doubtful; see the notes after them.", "structure": {"cell": {"a": 4.338, "c": 6.129}, "sites": [["Ga", "1a", 0, 0, 0], ["Al", "1c", 0.5, 0.5, 0.5], ["Sb", "2g", 0, 0.5, 0.2487]], "relaxed_in": "r²SCAN+rVV10", "starting_structure": "an ordered model of a disordered alloy, made by putting other elements into a structure from the Materials Project or the Crystallography Open Database and relaxing it with the learned potential PET-OMat"}, "values": {"host_band_gap_eV": 1.1, "stable_charges": [1, 0, -1], "transition_levels": [{"charges": "+1/0", "above_valence_band_eV": 0.21, "below_conduction_band_eV": 0.89}, {"charges": "0/-1", "above_valence_band_eV": 0.66, "below_conduction_band_eV": 0.44}], "capture_of_a_carrier": {"charge_before": -1, "captures": "hole", "zero_phonon_line_eV": 0.66, "relaxation_energy_eV": 0.13, "mean_phonon_energy_meV": 25, "huang_rhys_factor": null, "classical_barrier_to_nonradiative_capture_eV": 0.56, "emission_peak_if_radiative_eV": 0.53, "emission_width_at_300_K_eV": 0.2}}, "ground_state": {"method": "r²SCAN+rVV10", "program": "our DFT code", "energy_above_hull_meV_per_atom": 4, "magnetic_order": "none"}, "notes_on_the_results": {"notes": ["VASP then relaxed the perfect cell and five of the defect's structures in HSE06, on the same lattice but without dispersion forces. The perfect cell's atoms moved by up to 0.01 Å, which gained 0.00 eV, and the defect's structures were given the same moves beforehand. The valence-band top is the perfect cell's highest level, moved by r²SCAN's step from its k-point to the true top, and the gap of 1.1 eV is HSE06's by our DFT code. These values leave out spin–orbit coupling, which narrows the ground state's gap by 0.21 eV.", "With r²SCAN+rVV10, VASP also relaxed the states that are stable or nearly so in a larger supercell, of 96 atoms whose images lie 15.0 Å apart, and corrected them likewise. That changed their energies by +0.16 eV at +1, +0.11 eV at 0 and +0.05 eV at −1. HSE06 wasn't run in that cell, and its energies at those charges are given the same changes.", "As the Fermi level rises through the gap, the defect's charge goes from +1 to 0, then −1. (+1/0) lies 0.21 eV above the valence-band top and 0.89 eV below the conduction-band bottom. (0/−1) lies 0.66 eV above the valence-band top and 0.44 eV below the conduction-band bottom.", "Counting from the valence-band top, the study from r²SCAN+rVV10's energies, in the same gap, has (+1/0) at 0.12 eV; (0/−1) at 0.58 eV. Not all of that study's levels are settled.", "At a charge of −1, it has 1 Ga at 2.54 Å, 2 Al at 2.70 to 2.78 Å and 1 Sb at 2.85 Å, and one Sb atom has moved 1.5 Å away from it. At a charge of 0, with one unpaired electron and 57% of the atoms' spin on two Sb, it has 1 Ga at 2.57 Å, 1 Sb at 2.79 Å and 2 Al at 2.81 Å, and one Sb atom has moved 1.5 Å away from it. At a charge of +1, it has 1 Ga at 2.61 Å, 1 Sb at 2.76 Å and 2 Al at 2.84 to 2.89 Å, and one Sb atom has moved 1.6 Å away from it.", "The defect's own relaxation in HSE06 gained 0.02 eV at +1, 0.01 eV at 0, 0.01 eV at −1, 0.02 eV at −2 and 0.01 eV at −3.", "At a charge of −1 the defect can capture a hole from the valence-band top, which frees 0.66 eV. The atoms then move, by 27.3 amu^½ Å in mass-weighted distance, and give 0.13 eV to phonons, so the emission peaks at 0.53 eV. By the forces that set off that motion, the phonons' mean energy is 25 meV, and so the Huang–Rhys factor is 5.1. That makes the band 0.13 eV wide at half its height in the cold, and 0.20 eV at 300 K. The two states' parabolas cross 0.56 eV up, which is the classical barrier to capture without light. Any error in HSE06's gap passes into these energies. Stiff modes rule the phonons' mean energy, and far softer ones the atoms' motion, so that Huang–Rhys factor can't be trusted. In our one test, HSE06 put the emission of C in GaN 0.6 eV too low.", "Another form of this crystal is 1 meV per atom lower, so this one may be unstable to a distortion that this supercell can't hold."]}, "run_times": {"this_property": ["Our DFT code, r²SCAN single point, 2 runs (4 atoms): 5 s (72 k-points) and 13 s (360 k-points) on 4 vCPUs.", "Our DFT code, r²SCAN single point with band energies, 5 runs (4 atoms, 245 k-points): from 7 s (bands at 7 k-points) to 17 s (bands at 100 k-points) on 4 vCPUs, summing to 53 s.", "Our DFT code, HSE06 single point with band energies (4 atoms, 108 k-points, bands at 2 k-points): 31 s on 16 vCPUs (Intel Xeon).", "Our DFT code, r²SCAN DFPT Γ-point phonons, permittivity and Born charges with their ground state (4 atoms, 245 k-points, 1,568-point k-mesh for the density and further k-points of its own for the field's response): 66 s on 16 vCPUs (Intel Xeon).", "pydefect, finite-size charge corrections, 38 runs: 2 to 3 s each on 4 vCPUs, summing to 84 s.", "Its runs, timed or not, include those on the perfect crystal, and the semilocal search for the defect's structures."]}}